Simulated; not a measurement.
{"film": "amorphous InGaZnO₄ of low density (5.24 g/cm³)", "defect": "none", "method": "Plane-wave PAW DFT in VASP 6.6.1, with the potentials In_d, Ga_d_GW, Zn, O and H, at 450 eV, in a periodic amorphous cell of about 72 metal atoms, made self-consistent at the one k-point (¼, ¼, ¼). Each run begins with a rough one in PBEsol, which in a charged cell gives a BRMIX warning, as it starts from neutral atoms. Every run is a single point at a structure that r²SCAN relaxed in our DFT code, in a cell that a learned potential had quenched. r²SCAN and LAK are meta-GGAs, and HSE06 is a screened hybrid. A shift is a core electron's binding energy, as XPS sees it, less its element's mean in the perfect cell. An initial-state shift has no hole, and is that of the depth of r²SCAN's 1s level, for the metals too. A shift with the hole comes from the cost in total energy of taking an electron from one atom's O 1s, In 3d, Ga 2p or Zn 2p shell and out of the cell, while the valence electrons relax, without spin, and the atoms and the other core electrons are held. That cost less the 1s level's depth is set against its mean over eight O, or two atoms of that metal, drawn at random from the perfect cell, and the difference is added to the initial-state shift. So a cell's drawn atoms of one element have the same mean shift in every method, and the methods' agreement on the metals is partly by construction. The crystals were relaxed in r²SCAN in VASP, and then run likewise. In, Ga and Zn count as bonded to O within 2.65, 2.35 and 2.5 Å, and to H within 2.45, 2.2 and 2.25, and H to O within 1.3.", "film's_making": "The film is modelled by 8 cubic, periodic and stoichiometric cells of 168 atoms, with no surface and no hydrogen of their own. A learned potential cooled each from a melt, at 10 K/ps from 1,900 to 700 K, in a swollen box that it then released, which left it less dense, with wider voids. r²SCAN relaxed the cells to zero pressure, though a cube keeps a shear stress of about 1 GPa, and aged them: it put a vacancy (neutral, and +2) or a proton at each O, or a hydride beside each metal atom, relaxed, undid that and relaxed again, and kept any form that was over 0.04 eV lower with no O–O or metal–metal bond. A wider search can still find lower ones. A sputtered or ALD film isn't made so, and its structure may differ.", "known_errors": "An initial-state shift can have the wrong sign beside a defect: in our first 450 or so defects, r²SCAN's hole added 0.4 to 1.0 eV at a hydroxyl, and took 0.3 to 1.0 eV from a metal with trapped electrons, 0.2 ± 0.1 from a hydride's metal and 0.1 ± 0.2 from an O beside a vacancy. Beside a charged defect that was alone, with no free carriers, the shifts would be roughly 0.2 eV higher for each positive charge and lower for each negative one, which can be 100% of them, and that isn't added. The few drawn atoms leave the zero of the shifts with a hole unsure by about 0.04 eV, or 8% of a shift of 0.5 eV. In five defects' cells, a cutoff of 600 eV or four k-points moved r²SCAN's shifts by at most 0.01 eV, or 2% of their mean size. Between gases, such shifts were within about 5% of those of PySCF with all electrons, though each metal had only two or three gases. No larger cell was tried, and no second code has repeated a film.", "lab_check": "Against hydroxyls' measured O 1s shifts in eight crystalline hydroxides and oxyhydroxides, r²SCAN's were 14% (0.16 eV) off on average, mostly too small, which passes our bar of 25%. LAK's and HSE06's were 12% off. In amorphous InGaZnO₄, ZnGa₂O₄ and ZnAl₂O₄, seven separations of O 1s from a metal's line, less the same in that metal's own oxide, were 92% (0.23 eV) off in r²SCAN, which misses that bar, though the sources themselves scatter by 0.1 to 0.3 eV. The shifts of metal–metal bonds in GaSe and InSe had the right sign and were 33% too small, but are too few for a test. No shift at a vacancy or a hydride was checked.", "series": "XPS shifts: perfect cells of amorphous InGaZnO₄ of low density (5.24 g/cm³)", "cell": {"name": "cell 1", "atoms": "In24 Ga24 Zn24 O96", "side_Å": 13.43, "film's_density_g/cm³": 5.24}, "atoms": [{"line": "In 3d of atom 8", "neighbours": "O at 2.08, 2.10, 2.21, 2.23, 2.29 and 2.63 Å; nearest metal Zn at 2.89 Å", "initial-state_shift_in_r²SCAN_eV": 0.5, "shift_with_the_hole_eV": {"r²SCAN": 0.48, "LAK": 0.48, "HSE06": 0.5}}, {"line": "In 3d of atom 20", "neighbours": "O at 2.11, 2.12, 2.12, 2.14 and 2.29 Å; nearest metal Zn at 2.93 Å", "initial-state_shift_in_r²SCAN_eV": -0.05, "shift_with_the_hole_eV": {"r²SCAN": -0.03, "LAK": -0.03, "HSE06": -0.05}}, {"line": "Ga 2p of atom 33", "neighbours": "O at 1.81, 1.84, 1.87 and 1.90 Å; nearest metal Zn at 2.80 Å", "initial-state_shift_in_r²SCAN_eV": 0.48, "shift_with_the_hole_eV": {"r²SCAN": 0.44, "LAK": 0.45, "HSE06": 0.45}}, {"line": "Ga 2p of atom 44", "neighbours": "O at 1.80, 1.81, 1.87 and 1.94 Å; nearest metal Zn at 2.84 Å", "initial-state_shift_in_r²SCAN_eV": 0.19, "shift_with_the_hole_eV": {"r²SCAN": 0.23, "LAK": 0.22, "HSE06": 0.23}}, {"line": "Zn 2p of atom 49", "neighbours": "O at 1.89, 1.97, 1.97 and 2.05 Å; nearest metal Zn at 2.77 Å", "initial-state_shift_in_r²SCAN_eV": 0.09, "shift_with_the_hole_eV": {"r²SCAN": 0.12, "LAK": 0.12, "HSE06": 0.11}}, {"line": "Zn 2p of atom 62", "neighbours": "O at 1.86, 1.92 and 1.93 Å; nearest metal Zn at 3.06 Å", "initial-state_shift_in_r²SCAN_eV": 0.65, "shift_with_the_hole_eV": {"r²SCAN": 0.63, "LAK": 0.62, "HSE06": 0.64}}, {"line": "O 1s of atom 75", "neighbours_(and_how_many_O_each_metal_has)": "Ga at 1.83 Å (4 O), Ga at 1.89 Å (5 O), Ga at 1.95 Å (5 O)", "initial-state_shift_in_r²SCAN_eV": -0.06, "shift_with_the_hole_eV": {"r²SCAN": 0.22, "LAK": 0.22, "HSE06": 0.23}}, {"line": "O 1s of atom 109", "neighbours_(and_how_many_O_each_metal_has)": "Ga at 1.86 Å (4 O), Zn at 1.95 Å (4 O), In at 2.11 Å (5 O)", "initial-state_shift_in_r²SCAN_eV": -0.18, "shift_with_the_hole_eV": {"r²SCAN": -0.17, "LAK": -0.13, "HSE06": -0.17}}, {"line": "O 1s of atom 143", "neighbours_(and_how_many_O_each_metal_has)": "Ga at 1.83 Å (4 O), Zn at 2.03 Å (4 O), In at 2.10 Å (5 O)", "initial-state_shift_in_r²SCAN_eV": -0.16, "shift_with_the_hole_eV": {"r²SCAN": -0.08, "LAK": -0.08, "HSE06": -0.07}}, {"line": "O 1s of atom 145", "neighbours_(and_how_many_O_each_metal_has)": "Zn at 1.88 Å (3 O), Zn at 1.89 Å (4 O), Zn at 2.08 Å (4 O), In at 2.17 Å (5 O)", "initial-state_shift_in_r²SCAN_eV": 0.38, "shift_with_the_hole_eV": {"r²SCAN": 0.39, "LAK": 0.36, "HSE06": 0.37}}, {"line": "O 1s of atom 148", "neighbours_(and_how_many_O_each_metal_has)": "Zn at 1.92 Å (4 O), Zn at 2.01 Å (3 O), In at 2.07 Å (5 O), In at 2.42 Å (5 O)", "initial-state_shift_in_r²SCAN_eV": -0.32, "shift_with_the_hole_eV": {"r²SCAN": -0.4, "LAK": -0.43, "HSE06": -0.41}}, {"line": "O 1s of atom 155", "neighbours_(and_how_many_O_each_metal_has)": "Zn at 1.95 Å (4 O), In at 2.05 Å (5 O), In at 2.07 Å (5 O)", "initial-state_shift_in_r²SCAN_eV": -0.47, "shift_with_the_hole_eV": {"r²SCAN": -0.54, "LAK": -0.55, "HSE06": -0.57}}, {"line": "O 1s of atom 162", "neighbours_(and_how_many_O_each_metal_has)": "Ga at 1.94 Å (5 O), Zn at 1.97 Å (4 O), Zn at 2.09 Å (4 O), In at 2.16 Å (5 O)", "initial-state_shift_in_r²SCAN_eV": 0.39, "shift_with_the_hole_eV": {"r²SCAN": 0.3, "LAK": 0.29, "HSE06": 0.32}}, {"line": "O 1s of atom 167", "neighbours_(and_how_many_O_each_metal_has)": "Ga at 1.91 Å (4 O), Zn at 1.95 Å (4 O), In at 2.17 Å (5 O)", "initial-state_shift_in_r²SCAN_eV": 0.46, "shift_with_the_hole_eV": {"r²SCAN": 0.33, "LAK": 0.35, "HSE06": 0.35}}], "initial-state_shifts_of_all_its_atoms_in_r²SCAN_eV": {"In": {"atoms": 24, "standard_deviation": 0.31, "least": -0.57, "most": 0.59, "mean_by_neighbours,_where_three_or_more_have_them": {"the 18 with 5 O": -0.01, "the 4 with 6 O": -0.03}}, "Ga": {"atoms": 24, "standard_deviation": 0.29, "least": -0.74, "most": 0.74, "mean_by_neighbours,_where_three_or_more_have_them": {"the 20 with 4 O": -0.02, "the 4 with 5 O": 0.12}}, "Zn": {"atoms": 24, "standard_deviation": 0.32, "least": -0.45, "most": 0.65, "mean_by_neighbours,_where_three_or_more_have_them": {"the 3 with 3 O": 0.4, "the 19 with 4 O": -0.03}}, "O": {"atoms": 96, "standard_deviation": 0.33, "least": -0.74, "most": 0.74, "mean_by_neighbours,_where_three_or_more_have_them": {"the 7 with Ga2Zn": -0.04, "the 4 with GaZn2": -0.16, "the 12 with In2Ga": -0.13, "the 4 with In2GaZn": 0.43, "the 7 with In2Zn": -0.22, "the 3 with In2Zn2": -0.16, "the 3 with In3Zn": 0.1, "the 8 with InGa2": 0.05, "the 4 with InGa2Zn": 0.02, "the 22 with InGaZn": -0.01, "the 8 with InGaZn2": 0.28, "the 3 with InZn2": -0.47, "the 3 with InZn3": 0.27}}}, "mean_binding_energy_of_O_1s_less_a_metal_line's,_less_the_same_in_its_crystalline_oxide_eV": {"In 3d, against In₂O₃": {"r²SCAN": 0.13, "LAK": 0.09, "HSE06": 0.09}, "Ga 2p, against β-Ga₂O₃": {"r²SCAN": -0.25, "LAK": -0.22, "HSE06": -0.28}, "Zn 2p, against ZnO": {"r²SCAN": -0.4, "LAK": -0.34, "HSE06": -0.4}}, "mean_seconds_for_one_hole_on_16_vCPUs,_with_the_last_two_starting_from_r²SCAN's_orbitals": {"the start in PBEsol": 307, "r²SCAN": 490, "LAK": 582, "HSE06": 2796}, "run_times": ["r²SCAN ground state, with core levels and field gradients, in VASP (168 atoms): 1,159 s on 16 vCPUs (AMD EPYC).", "single points with a core hole in r²SCAN, then LAK, then HSE06, in VASP, 14 runs (168 atoms): 2,752 to 6,166 s each on 16 vCPUs (AMD EPYC, Intel Xeon).", "LAK ground state, with core levels and field gradients, in VASP (168 atoms): 1,158 s on 16 vCPUs (AMD EPYC).", "HSE06 ground state, with core levels and field gradients, in VASP (168 atoms): 3,236 s on 16 vCPUs (AMD EPYC)."]}